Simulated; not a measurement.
{"formula": "Sc3FeB7", "space_group": "Cmcm", "property": "Bader charges", "method": {"name": "r²SCAN, with Bader's analysis of the density", "program": "our DFT code", "known_error": "In our tests on over 100 crystals, our DFT code's and VASP's mean charges of an element differed by 0.01 e in the median, and by about 0.3 e at most, in perchlorates, where our DFT code's match a calculation with all the electrons."}, "notes": ["Sites are numbered by element in the order of the structure's list, and are given only where an element's atoms differ by 0.05 e or more.", "A Bader charge is not an oxidation state: in a salt it's usually smaller, and in an alloy it also counts how the atoms share the space.", "Our own script averages the atoms' charges, and gives any maximum of the density on a bond between two like atoms of a non-metal or metalloid to those atoms.", "Electrons between the atoms, as in an electride, count as an atom's unless the density has a maximum there.", "The remaining notes are on the crystal's structure and ground state.", "r²SCAN puts the magnetic metals Cr, Fe and Co too low in energy beside many of their compounds, so one that has been made can seem unstable, most of all where that element is among its competing phases."], "caution": "The crystal's structure or ground state is in some doubt; see the notes after the results.", "structure": {"cell": {"a": 3.237, "b": 14.8, "c": 8.909}, "sites": [["Sc", "4c", 0, 0.2451, 0.25], ["Sc", "8f", 0, 0.1059, 0.5573], ["Fe", "4c", 0, 0.0513, 0.25], ["B", "4c", 0, 0.4488, 0.25], ["B", "8f", 0, 0.2721, 0.5331], ["B", "8f", 0, 0.3689, 0.652], ["B", "8f", 0, 0.4821, 0.5962]], "relaxed_in": "r²SCAN", "starting_structure": "a calculated one from the Alexandria database"}, "values": {"mean_charges_e": {"Sc": 1.59, "Fe": 0.37, "B": -0.74}, "charges_of_unlike_sites_e": {"B1": -1.03, "B2": -0.85, "B3": -0.6, "B4": -0.61}, "mean_basin_volumes_Å3": {"Sc": 9.7, "Fe": 9.6, "B": 9.7}}, "ground_state": {"method": "r²SCAN", "program": "our DFT code", "energy_above_hull_meV_per_atom": 15, "magnetic_order": "ferromagnetic"}, "notes_on_the_results": {"notes": ["The remaining notes are on the crystal's structure and ground state.", "DFT often gives a metal weak moments that the real one lacks, so this one's may not be real."]}, "run_times": {"this_property": ["Our DFT code, r²SCAN single point with Bader charges (22 atoms, 450 k-points, spin-polarised): 69 s on 16 vCPUs (AMD EPYC)."]}}